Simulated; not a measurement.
{"formula": "Zr6RuIr", "space_group": "I4/mmm", "property": "plasma frequency and Fermi velocity", "method": {"name": "r²SCAN", "program": "The DFT code and BoltzTraP2 26.3.1", "known_error": "In our tests on 28 metals, its plasma frequencies missed the measured ones by 13% in the median and were mostly too high, most of all in the magnets Fe and FeSn, at 1.7 and 2.6 times the measured."}, "notes": ["BoltzTraP2 interpolated the bands from 338 irreducible k-points. The sums over the Fermi surface are at 300 K, without spin–orbit coupling. The plasma frequency is Drude's, unscreened. All electrons are taken to have one mean free path λ, which isn't calculated. Correlations that make electrons heavier are left out."], "values": {"plasma_frequency_eV": 3.84, "rms_fermi_velocity_1e5_m_per_s": 3.92, "resistivity_times_mean_free_path_1e-16_ohm_m2": 14.2, "lowest_plasma_frequency_eV": 2.85, "highest_plasma_frequency_eV": 4.25, "resistivity_times_mean_free_path_along_best_axis_1e-16_ohm_m2": 11.5, "resistivity_times_mean_free_path_along_worst_axis_1e-16_ohm_m2": 26.9}, "structure": {"cell": {"a": 4.651, "c": 14.941}, "sites": [["Zr", "4e", 0, 0, 0.249], ["Zr", "8g", 0, 0.5, 0.1089], ["Ru", "2a", 0, 0, 0], ["Ir", "2b", 0, 0, 0.5]], "relaxed_in": "r²SCAN", "starting_structure": "a calculated one from the Alexandria database"}, "ground_state": {"method": "r²SCAN", "program": "dft", "energy_above_hull_meV_per_atom": 73, "magnetic_order": "none"}, "notes_on_the_results": {"notes": ["The plasma frequency is 4.25 eV in the ab plane and 2.85 along c, with a root mean square of 3.84. On their own k-mesh, these sums have 0.74 states per eV and atom at the Fermi level.", "The resistivity times λ is 11.5 × 10⁻¹⁶ Ω m² in the ab plane and 26.9 along c, with a harmonic mean of 14.2."]}, "run_times": {"this_property": ["r²SCAN single point with band energies, 2 runs (8 atoms, 288 k-points): 13 s (bands at 60 k-points) and 15 s (bands at 117 k-points) on 4 vCPUs (AMD EPYC).", "r²SCAN single point with band energies, 3 runs (8 atoms, 288 k-points): from 7 s to 14 s (both of those: bands at 320 k-points) on 16 vCPUs (AMD EPYC), summing to 32 s.", "BoltzTraP2, band interpolation and Boltzmann transport, 3 runs (8 atoms, 9 bands): from 4 s (60 irreducible k-points) to 6 s (338 irreducible k-points) on 4 vCPUs (AMD EPYC), summing to 14 s.", "Together these used 11 vCPU-minutes."]}}